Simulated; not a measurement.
{"formula": "BaV2O5(SeO3)", "space_group": "Pnma", "property": "each d shell's own U and V, and the gap and moments with them", "method": {"name": "linear response for U and V, starting from the crystal as relaxed in r²SCAN", "program": "dft", "settings": {"element": "V"}, "run_in": "PBEsol+U+V", "as_run": ["The DFT code calculated U and V by linear response in PBEsol, without spin and with no atom moved, and repeated that until they were self-consistent."], "by_quantity": ["band gap: PBEsol with its own U and V"], "in_general": "U, the repulsion within a d shell, and V, that with the ligands' p shells, come from their occupations' response to shifted levels, self-consistently in PBEsol, on the ground state's structure and magnetic order. A U belongs to its functional and orbitals, here the 2+ ions'. Gaps missed measured ones by 0.7 eV on average. A 3d oxide's valence top can be falsely O p, as in LiCoO₂. The DFT code calculates the states, their responses and each U and V. Our own scripts take means, gaps and orbitals' shares from its outputs, and the middle of any V that it gives only as a range.", "caveats": ["U and V are calculated, but the orbitals on which they act were chosen here partly for giving gaps nearer to some measured ones, perhaps including this crystal's."]}, "notes": ["The DFT code calculated U and V by linear response in PBEsol, without spin and with no atom moved, and repeated that until they were self-consistent."], "structure": {"cell": {"a": 14.051, "b": 5.366, "c": 9.02}, "sites": [["Ba", "4c", 0.0784, 0.25, 0.199], ["V", "4c", 0.2868, 0.25, 0.4404], ["V", "4c", 0.3391, 0.25, 0.0313], ["Se", "4c", 0.1021, 0.25, 0.7798], ["O", "4c", 0.2754, 0.25, 0.1878], ["O", "4c", 0.3043, 0.25, 0.614], ["O", "4c", 0.451, 0.25, 0.079], ["O", "4c", 0.4851, 0.25, 0.7373], ["O", "8d", 0.112, 0.0041, 0.9061], ["O", "8d", 0.1932, 0.0133, 0.4226]], "relaxed_in": "r²SCAN", "starting_structure": "a measured one from the Crystallography Open Database"}, "values": {"mean_U_by_linear_response_in_eV": 6.73, "mean_V_to_the_ligands_by_linear_response_in_eV": 1.45, "band_gap_by_PBEsol+U+V_in_eV": 3.14, "largest_moment_of_an_atom_by_PBEsol+U+V_in_μB": 0, "d_share_of_the_valence-band_top_by_PBEsol+U+V_in_%": 1}, "notes_on_the_results": {"notes": ["U: V1 6.86 and V2 6.60 eV. V: V–O 1.36 eV at 1.59 Å and 1.07 eV at 2.28 Å, with 1.36 to 1.69 eV at lengths between.", "Raising the d levels of one V atom drives electrons out of its shell at 0.465 per eV with the potential held, and at 0.120 once the other electrons have responded, on average over the V atoms. U is roughly the difference of those two rates' reciprocals.", "Occupations of the natural d orbitals, out of 1: V1, 2.99 electrons, 0.40, 0.33, 0.29 × 2, 0.18 of each spin; V2, 3.13 electrons, 0.37, 0.33 × 2, 0.27 × 2 of each spin.", "Band gap: U and V give 3.14 eV, the same U alone gives 2.70 eV, and plain PBEsol gives 1.86 eV.", "Within 0.3 eV of the k-mesh's band edges, the valence band is 89% O p and 4% Se p, and the conduction band 77% V d, 11% O p and 7% Se p. Here d is counted on the 2+ ions' orbitals."]}, "run_times": {"this_calculation": ["PBEsol+U+V self-consistent Hubbard parameters by DFPT with ground states and bands (48 atoms, 4 k-points, 4-point q-mesh): 15 min on 60 vCPUs (AMD EPYC)."]}}